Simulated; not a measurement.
{"formula": "Ba3SnSb2O9", "space_group": "P-3m1", "property": "orbital make-up of the electronic states", "method": {"name": "r²SCAN, with Löwdin's projections of the states", "program": "our DFT code", "known_error": "In our tests on 61 crystals, our DFT code and VASP agreed within 0.05 eV on a centre and 1 point on a share nine times in ten, but another choice of orbitals often changes a share by 10 to 60% of itself, and typically moves a centre by 0.1 eV, or by 0.3 for an early metal's d and 0.7 for a metal's p."}, "notes": ["Our DFT code projects the states on free atoms' orbitals, made orthogonal by Löwdin's method, and our own script averages over energy, so counts and shares are approximate.", "A shell's centre is the mean energy of the middle 80% of its filled states, over all its element's atoms, and its marks are the means around their 10% and 90% points. Its count includes its share of the bonds, so a formally empty shell has one too.", "What a shell has below the lowest energy that is counted, as in the 2s bands of N, O and F, is left out, so its count can be short.", "Energies are from the Fermi level, and states are counted down to −12 eV, or −17 for Ba 5p, Sn 5s and Sb 5s. A shell may have gaps between its marks, so its centre is a mean and needn't be a level. Weight in a distant band can pull a mark far out, and the centre too.", "Densities of states are of both spins, and are converged to about 5%, except beside narrow peaks and in dips. Those at the Fermi level are averaged over about 0.1 eV, so beside a steep edge they take in its tail.", "The rest of the states lies in shells that aren't named, such as most elements' outer s, or in no orbital, as between the atoms. Most metals' empty p shells aren't projected on, so their neighbours' counts and shares take in part of that weight.", "The empty d shell of Ba is projected on for the shares, and not for the counts.", "The d shell of Ba is wide enough to take in part of the neighbours' states, so its weight at the Fermi level can be too high.", "These states are calculated without spin–orbit coupling, which would split Ba 5p, Sb 5p and Sn 5p."], "caution": "The crystal's structure or ground state is in some doubt; see the notes after the results.", "structure": {"cell": {"a": 5.944, "c": 7.283}, "sites": [["Ba", "1a", 0, 0, 0], ["Ba", "2d", "1/3", "2/3", 0.3334], ["Sn", "1b", 0, 0, 0.5], ["Sb", "2d", "1/3", "2/3", 0.8305], ["O", "3e", 0.5, 0, 0], ["O", "6i", 0.1669, 0.8331, 0.6649]], "relaxed_in": "r²SCAN", "starting_structure": "a calculated one from the Alexandria database"}, "values": {"filled_shells": {"Ba 5p": {"electrons_per_atom": 5.9, "centre_eV": -13.67, "lower_mark_eV": -13.9, "upper_mark_eV": -13.0}, "Sn 5s": {"electrons_per_atom": 0.7, "centre_eV": -8.42, "lower_mark_eV": -11.4, "upper_mark_eV": -1.4}, "Sn 5p": {"electrons_per_atom": 0.9, "centre_eV": -6.71, "lower_mark_eV": -9.0, "upper_mark_eV": -3.8}, "Sb 5s": {"electrons_per_atom": 1.2, "centre_eV": -8.27, "lower_mark_eV": -12.1, "upper_mark_eV": -0.6}, "Sb 5p": {"electrons_per_atom": 1.2, "centre_eV": -7.18, "lower_mark_eV": -9.2, "upper_mark_eV": -4.3}, "O 2p": {"electrons_per_atom": 5.1, "centre_eV": -4.87, "lower_mark_eV": -7.9, "upper_mark_eV": -3.6}}, "states_at_the_fermi_level_per_eV_per_atom": 0.073, "mean_states_per_eV_per_atom_in_ranges_from_the_fermi_level": {"−1.5 to 0 eV": 0.062, "−0.3 to 0 eV": 0.078, "0 to 0.3 eV": 0.061, "0 to 1.5 eV": 0.089}, "shares_at_the_fermi_level_percent": {"O 2p": 41, "Sb 5s": 33, "Sb 5p": 7, "Sn 5s": 6, "Sn 5p": 3, "Ba 5d": 1, "the rest": 10}, "states_at_the_fermi_level_per_eV_per_atom_of_its_element": {"Ba 5d": 0.002, "Sn 5s": 0.062, "Sn 5p": 0.029, "Sb 5s": 0.18, "Sb 5p": 0.037, "O 2p": 0.05}}, "ground_state": {"method": "r²SCAN", "program": "our DFT code", "energy_above_hull_meV_per_atom": 72, "magnetic_order": "none"}, "notes_on_the_results": {"notes": ["Within 1.5 eV of the Fermi level the density of states, per eV and atom and averaged over about 0.1 eV, is highest (0.22) at +0.55 eV. It stays above half of that from +0.38 to +0.78 eV. Within 1.5 eV of the Fermi level it is lowest (0.008) at +1.45 eV.", "The remaining notes are on the crystal's structure and ground state.", "By the formula's charges, its Sb has a partly filled s shell, so in the real crystal those ions may split into two valences and open a gap. In our tests BaBiO₃, SrBiO₃ and BiO₂ were metals with one Bi site, but had gaps in lower forms with two."]}, "run_times": {"this_property": ["Our DFT code, r²SCAN single point with density of states, 2 runs (15 atoms, 245 k-points, 1,521-point k-mesh for the density of states): 19 to 21 s each on 16 vCPUs (AMD EPYC).", "Of these, the runs added for the analysis of the shells (methods run: r²SCAN) used 5.6 vCPU-minutes.", "Of these, the runs added for the analysis of the Fermi level (methods run: r²SCAN) used 5.1 vCPU-minutes.", "A calculation may also rest on runs that weren't added for it."]}}